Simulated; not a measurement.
{"formula": "Na3Sc2RhO6", "space_group": "C2/m", "property": "band gap", "method": {"name": "HSE06, without phonons or spin–orbit coupling, but for the values that name the coupling", "program": "dft", "known_error": "In our tests on 13 compounds of Ru, Rh or Os without moments, to which it gave under 2.3 eV, HSE06's gap was always wider than the measured one, by 0.35 eV on average."}, "notes": ["If this gap lies between the filled and the empty d levels of Rh, excitations within that shell can absorb light far below it.", "HSE06's band edges were sought on its k-mesh, at points where the ground state's bands lie at or near their edges, and where its own levels pointed to a narrower gap. So a place that symmetry doesn't fix is usually taken from those bands, and is only rough.", "Coordinates of k are in the reciprocal axes of the conventional cell."], "structure": {"cell": {"a": 5.372, "b": 9.297, "c": 5.687, "beta": 108.25}, "sites": [["Na", "2a", 0, 0, 0], ["Na", "4g", 0, 0.3378, 0], ["Sc", "4h", 0, 0.1669, 0.5], ["Rh", "2d", 0, 0.5, 0.5], ["O", "4i", 0.237, 0, 0.7079], ["O", "8j", 0.2355, 0.3341, 0.7092]], "relaxed_in": "r²SCAN", "starting_structure": "a calculated one from the Alexandria database"}, "values": {"band_gap_eV": 3.98, "gap_type": "indirect", "valence_top_at": "zone-boundary point k = (0, 1, 0)", "conduction_bottom_at": "near k = (0.22, 1, 0.32)", "least_direct_gap_eV": 4.08, "least_direct_gap_at": "near k = (0.21, 0.78, 0.32)", "band_gap_with_spin_orbit_eV": 3.96}, "ground_state": {"method": "r²SCAN", "program": "dft", "energy_above_hull_meV_per_atom": 8, "band_gap_eV": 2.42, "magnetic_order": "none"}, "notes_on_the_results": {"notes": ["The gap with spin–orbit coupling is HSE06's, less the 0.02 eV that the coupling takes from the gap in r²SCAN on this structure."]}, "run_times": {"this_property": ["HSE06 single point with band energies (12 atoms, 84 k-points, bands at 9 k-points): 12 s on 16 vCPUs (AMD EPYC).", "r²SCAN+SOC single point with band energies (12 atoms, 84 k-points, with a search for the band edges over many further k-points): 9 s on 16 vCPUs (AMD EPYC).", "Together these used 5.6 vCPU-minutes.", "Of these, the runs added for a study of the band edges with spin–orbit coupling (methods run: r²SCAN+SOC) used 2.4 vCPU-minutes.", "A calculation may also rest on runs that weren't added for it."]}}